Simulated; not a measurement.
{"formula": "BiCuO3", "space_group": "Pnma", "property": "surface energy and band edges", "of": {"face": "(1 0 0)", "termination": "Bi, with 2 O at 1.30 Å beneath it as cut"}, "method": {"name": "r²SCAN on a slab, with HSE06 for the band edges that are marked so", "program": "dft", "known_error": "In our tests on ten faces, ionisation energies were on average 0.4 eV off in HSE06 and 0.8 in r²SCAN, and up to 1.1 and 1.7 too low (MgO), and seven faces' affinities 0.3 and 0.4 eV off on average, and up to 0.9 and 1.2; the surface energy is untested."}, "notes": ["The band edges are the crystal's own, and leave out the face's states in the gap.", "The cut isn't flat, but goes round some atoms.", "The cut breaks 12.3 Bi–O (2.21 Å) bonds per nm², besides 6.2 Bi–O (2.90 Å) contacts, for the two new faces together.", "The slab is bare and stoichiometric. A learned potential (PET-OMat) chose its cut and starting positions, from which r²SCAN relaxed it, with its middle held. A reconstruction may have been missed.", "The remaining notes are on the crystal's structure and ground state.", "r²SCAN binds monovalent Cu in oxides too weakly against divalent Cu and the metal, by about 0.1 eV for each Cu atom in our test against measurement. So it makes Cu₂O unstable against CuO and Cu, though the real one is stable.", "r²SCAN puts Cu's and Ag's filled d levels too high, so such a compound's gap is typically 0.8 to 1.5 eV too narrow, and can close."], "caution": "The crystal's structure or ground state is in some doubt; see the notes after the results.", "values": {"surface_energy_J_per_m2": 1.07, "ionisation_energy_eV": 4.24, "electron_affinity_eV": 3.43, "ionisation_energy_hse06_eV": 4.56, "electron_affinity_hse06_eV": 2.97, "gap_at_face_eV": 0.63, "empty_surface_states_below_conduction_bottom_eV": 0.17, "tensile_surface_stress_averaged_over_directions_N_per_m": 0.1, "outer_atoms_move_out_from_slab_middle_A": {"Bi": -0.27}}, "structure": {"cell": {"a": 8.892, "b": 6.124, "c": 5.299}, "sites": [["Bi", "4c", 0.1832, 0.25, 0.5123], ["Cu", "4a", 0, 0, 0], ["O", "4c", 0.4266, 0.25, 0.6507], ["O", "8d", 0.1701, 0.4963, 0.8163]], "relaxed_in": "r²SCAN", "starting_structure": "a calculated one from the Alexandria database", "slab": {"atoms": 60, "thickness_A": 26.7, "surface_cell": {"a": 5.3, "b": 6.12, "gamma": 90.0}}}, "ground_state": {"method": "r²SCAN", "program": "dft", "energy_above_hull_meV_per_atom": 28, "magnetic_order": "none"}, "notes_on_the_results": {"notes": ["The values leave out spin–orbit coupling, which takes the crystal's gap from 0.81 to 0.81 eV, and can move both band edges.", "The remaining notes are on the crystal's structure and ground state.", "The crystal's relaxation moved far from the starting structure."]}, "run_times": {"this_property": ["The learned potential PET-OMat, first guess at the structure, which DFT may not use (20 atoms): 11 s on 4 vCPUs (AMD EPYC).", "The learned potential PET-OMat, screening and relaxations of candidate slabs, 3 runs (at most 128 atoms): from 2.4 min (1 face) to 8.9 min (13 faces) on 16 vCPUs, summing to 15 min.", "r²SCAN relaxation in a fixed cell, 8 runs (cell with vacuum): from 31 s (40 atoms, 12 k-points, 6 steps) to 80 s (100 atoms, 9 k-points, 5 steps) on 16 vCPUs (AMD EPYC), summing to 7.0 min.", "r²SCAN single point, 9 runs (cell with vacuum): from 18 s (60 atoms, 4 k-points) to 2.0 min (100 atoms, 16 k-points) on 16 vCPUs (AMD EPYC), summing to 6.7 min.", "r²SCAN single point, 6 runs: from 26 s (20 atoms, 120 k-points) to 41 s (40 atoms, 6 k-points, cell with vacuum) on 4 vCPUs (AMD EPYC), summing to 3.5 min.", "r²SCAN single point with band energies, 4 runs (cell with vacuum): from 73 s (60 atoms, 20 k-points, bands at 16 k-points) to 3.4 min (100 atoms, 16 k-points, bands at 16 k-points) on 16 vCPUs (AMD EPYC), summing to 7.1 min.", "r²SCAN single point with band energies, 2 runs (20 atoms, bands at 1 k-point): 18 s (75 k-points) and 28 s (90 k-points) on 4 vCPUs (AMD EPYC).", "HSE06 single point with band energies (20 atoms, 75 k-points, bands at 3 k-points): 40 s on 16 vCPUs (AMD EPYC).", "HSE06 single point, 4 runs (cell with vacuum): from 95 s (40 atoms, 6 k-points) to 2.0 min (40 atoms, 12 k-points) on 16 vCPUs (AMD EPYC), summing to 7.1 min.", "Together these used 12 vCPU-hours.", "These runs were for 4 cuts of its faces together."]}}